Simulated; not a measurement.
{"formula": "Sc3InS", "space_group": "Pnma", "property": "electric field gradients and quadrupole couplings", "method": {"name": "r²SCAN", "program": "dft", "known_error": "These runs use the DFT code's usual PAW data, as the ground state did."}, "notes": ["The gradients are for atoms at rest. Vzz is the tensor's principal value of largest size. A coupling is the size of eQVzz/h, for the isotope's tabulated quadrupole moment Q (Stone, IAEA, INDC(NDS)-0833, 2021). A site's number counts its element's sites in the structure's order.", "Spin–orbit coupling is left out, which can move the gradients at and beside In. In our tests it moved some heavy elements' by next to nothing, and Bi's in Bi₂Se₃ by over half."], "caution": "Some of these results are doubtful; see the notes after them.", "structure": {"cell": {"a": 8.398, "b": 3.658, "c": 13.86}, "sites": [["Sc", "4c", 0.034, 0.25, 0.1126], ["Sc", "4c", 0.1651, 0.25, 0.5054], ["Sc", "4c", 0.2938, 0.25, 0.7839], ["In", "4c", 0.4257, 0.25, 0.1705], ["S", "4c", 0.156, 0.25, 0.9437]], "relaxed_in": "r²SCAN", "starting_structure": "a calculated one from the Alexandria database"}, "values": {"sites": {"Sc1": {"Vzz_1e21_V_per_m2": -0.94, "asymmetry": 0.8, "isotope": "45Sc", "quadrupole_coupling_size_MHz": 4.99, "highest_NQR_line_MHz": 0.996}, "Sc2": {"Vzz_1e21_V_per_m2": 1.05, "asymmetry": 0.25, "isotope": "45Sc", "quadrupole_coupling_size_MHz": 5.58, "highest_NQR_line_MHz": 1.19}, "Sc3": {"Vzz_1e21_V_per_m2": 1.64, "asymmetry": 0.62, "isotope": "45Sc", "quadrupole_coupling_size_MHz": 8.74, "highest_NQR_line_MHz": 1.8}, "In": {"Vzz_1e21_V_per_m2": 14.5, "asymmetry": 0.31, "Vzz_axis": "along b", "isotope": "115In", "quadrupole_coupling_size_MHz": 271, "highest_NQR_line_MHz": 44.9}, "S": {"Vzz_1e21_V_per_m2": 0.35, "asymmetry": 0.52, "isotope": "33S", "quadrupole_coupling_size_MHz": 0.592, "highest_NQR_line_MHz": 0.309}}}, "ground_state": {"method": "r²SCAN", "program": "dft", "energy_above_hull_meV_per_atom": 7, "magnetic_order": "antiferromagnetic", "kind_of_order_is_decided_in_this_method": false}, "notes_on_the_results": {"notes": ["By Löwdin's projections in the DFT code, In's p orbital along the axis of Vzz holds 0.80 electrons, and the two across it 1.07 each on average. These counts move charge from anions to cations, so they compare only between sites with like neighbours, and to about 0.03 electron. In our tests such counts followed large changes of a gradient, but not always those of about 10%.", "At Sc1, Sc2, Sc3 and S, a coarser mesh of k-points may change the gradient by up to a quarter, or by 0.04 × 10²¹ V/m² where it is small.", "The remaining notes are on the crystal's structure and ground state.", "The magnetic order is undecided, since the lowest states are too close to rank with confidence. Only some starts reach its moments, and DFT often gives such a metal moments that the real one lacks, so this one's may not be real."]}, "run_times": {"this_property": ["r²SCAN single point with electric field gradients (20 atoms, 468 k-points, spin-polarised): 3.8 min on 16 vCPUs (AMD EPYC).", "r²SCAN single point with electric field gradients on a coarser k-mesh as a check (20 atoms, 210 k-points, spin-polarised): 3.2 min on 16 vCPUs (Intel Xeon).", "r²SCAN single point, 2 runs (20 atoms, 210 k-points, spin-polarised): 1.9 to 5.3 min each on 16 vCPUs (AMD EPYC).", "Together these used 3.8 vCPU-hours."]}}